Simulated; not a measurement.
{"formula": "Hf3Si", "space_group": "Pm-3m", "property": "surface energy and work function", "of": {"face": "(1 1 0)", "terminations": ["HfSi, with 2 Hf at 1.50 Å beneath it as cut", "2 Hf, with HfSi at 1.50 Å beneath it as cut"]}, "method": {"name": "r²SCAN on a slab", "program": "dft", "known_error": "In our r²SCAN tests, work functions were 0.2 eV too low on average and up to 0.7 (37 faces of 16 crystals), and five elements' mean surface energies within 21% of measurement; compounds' are untested."}, "notes": ["The surface stress is rough: in our test on one face of a metal, it went from 0.8 to 1.9 N/m with the mesh and the thickness.", "The cut breaks 23.5 Hf–Hf (3.01 Å) and 23.5 Hf–Si (3.01 Å) bonds per nm², for the two new faces together.", "The slab's two sides differ, so its energy and stress are their means, and any pair of numbers is in the order of the terminations.", "The slab is bare and stoichiometric. A learned potential (PET-OMat) chose its cut and starting positions, from which r²SCAN relaxed it, with its middle held. A reconstruction may have been missed, and no other thickness was tried.", "The values leave out spin–orbit coupling."], "caution": "The crystal's structure or ground state is in some doubt; see the notes after the results.", "values": {"mean_surface_energy_J_per_m2": 2.0, "work_function_eV": [3.67, 3.69], "mean_tensile_surface_stress_averaged_over_directions_N_per_m": 2.5, "outer_atoms_move_out_from_slab_middle_A": [{"Hf": -0.08, "Si": -0.28}, {"Hf": -0.07}]}, "structure": {"cell": {"a": 4.253}, "sites": [["Hf", "3c", 0, 0.5, 0.5], ["Si", "1a", 0, 0, 0]], "relaxed_in": "r²SCAN", "starting_structure": "a guess, made by putting other elements into a known structure and scaling its cell", "slab": {"atoms": 20, "thickness_A": 15.0, "surface_cell": {"a": 4.25, "b": 6.01, "gamma": 90.0}}}, "ground_state": {"method": "r²SCAN", "program": "dft", "energy_above_hull_meV_per_atom": 307, "magnetic_order": "none"}, "notes_on_the_results": {"notes": ["Another cut of this face gives 1.97 J/m².", "Another cut of this face gives 1.9 J/m².", "The remaining notes are on the crystal's structure and ground state.", "Another structure of this formula, one built by analogy with a form of Hf₃Ge, in space group P4_2/n, lies 268 meV per atom below the crystal."]}, "run_times": {"this_property": ["The learned potential PET-OMat, first guess at the structure, which DFT may not use (4 atoms): 7 s on 4 vCPUs (AMD EPYC).", "The learned potential PET-OMat, screening and relaxations of candidate slabs, 3 runs (at most 112 atoms): from 30 s (1 face) to 2.3 min (8 faces) on 16 vCPUs, summing to 3.5 min.", "r²SCAN relaxation in a fixed cell, 5 runs (cell with vacuum): from 18 s (24 atoms, 36 k-points, 4 steps) to 72 s (40 atoms, 30 k-points, 5 steps) on 16 vCPUs (AMD EPYC), summing to 3.6 min.", "r²SCAN single point, 4 runs (cell with vacuum): from 16 s (24 atoms, 81 k-points) to 60 s (40 atoms, 63 k-points) on 16 vCPUs (AMD EPYC), summing to 2.5 min.", "r²SCAN single point, 5 runs: from 14 s (4 atoms, 2,704 k-points) to 99 s (16 atoms, 169 k-points, cell with vacuum) on 4 vCPUs (AMD EPYC), summing to 4.0 min.", "Together these used 2.8 vCPU-hours.", "These runs were for 5 cuts of its faces together."]}}